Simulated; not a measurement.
{"formula": "ScIrZn2", "space_group": "I4/mmm", "property": "relaxed structure and formation energy", "method": {"name": "r²SCAN", "program": "dft", "known_error": "On alloys and other crystals with few anions or none in our tests, it missed measured formation enthalpies by 0.05 eV per atom and volumes by 1.5% on average. Its competing phases and elements may have used any of our builds. Put on one zero, their energies agreed within 0.13 meV per atom in nine of ten, but about one magnetic run in fifty ended in another state."}, "notes": ["A learned potential took the relaxation's first steps, and DFT finished it. No distortion of lower symmetry was looked for, except any that an order of spins or orbitals brings, so the crystal may be unstable against one.", "The values with spin–orbit coupling rest on a further run, with no atom moved. All the others leave it out.", "The hull is built from a list of measured and predicted phases of these elements, in the same method. Most of those were relaxed by a learned potential and then loosely by DFT, which in a few left the potential's cell as it was.", "In our tests the cohesive energies of 22 transition metals missed by 0.4 eV per atom on average, and a compound carries its elements' errors in proportion.", "The states at the Fermi level are averaged over about 0.1 eV.", "The formation energy is relative to hcp Sc (ferromagnetic in r²SCAN, unlike the real metal; the moments lower that metal by about 40 meV per Sc atom), fcc Ir and hcp Zn.", "Our list of phases has no other structure of this formula, so none was compared."], "values": {"formation_energy_eV_per_atom": -0.595, "energy_above_hull_meV_per_atom": 74, "cohesive_energy_eV_per_atom": 4.12, "band_gap_eV": 0.0, "states_at_fermi_level_per_eV_per_atom": 0.31, "unenhanced_sommerfeld_coefficient_mJ_per_K2_per_mol_of_atoms": 0.73, "density_g_per_cm3": 10.09, "volume_Å3_per_atom": 15.14, "magnetic_order": "none", "formation_energy_with_spin_orbit_eV_per_atom": -0.586, "band_gap_with_spin_orbit_eV": 0.0, "states_at_fermi_level_with_spin_orbit_per_eV_per_atom": 0.31, "dimensions_of_bonding": 3, "is_polar": false, "nearest_neighbours_Å": {"Sc–Ir": 2.77, "Zn–Zn": 2.77}, "neighbours": {"Sc": "4 Ir at 2.77 Å and 8 Zn at 2.78 Å [cuboctahedron]", "Ir": "4 Sc at 2.77 Å and 8 Zn at 2.78 Å [cuboctahedron]", "Zn": "4 Zn at 2.77 Å, 4 Sc at 2.78 Å and 4 Ir at 2.78 Å [cuboctahedron]"}, "shortest_distances_of_other_pairs_Å": {"Sc–Sc": 3.92, "Ir–Ir": 3.92}, "lowest_mixture_of_other_formulas": [{"formula": "ScIrZn4", "space_group": "F-43m", "share_of_atoms": 0.75, "formation_energy_eV_per_atom": -0.517, "structure_is_from": "Alexandria"}, {"formula": "ScIr", "space_group": "Pm-3m", "share_of_atoms": 0.25, "formation_energy_eV_per_atom": -1.122, "structure_is_from": "the Materials Project"}], "energy_above_that_mixture_meV_per_atom": 74}, "structure": {"cell": {"a": 3.921, "c": 7.877}, "sites": [["Sc", "2a", 0, 0, 0], ["Ir", "2b", 0, 0, 0.5], ["Zn", "4d", 0, 0.5, 0.25]], "relaxed_in": "r²SCAN", "before_relaxation": {"source": "a calculated one from the Alexandria database", "space_group": "I4/mmm", "cell": {"a": 3.947, "c": 8.003}, "sites": [["Sc", "2a", 0, 0, 0], ["Ir", "2b", 0, 0, 0.5], ["Zn", "4d", 0, 0.5, 0.25]]}}, "notes_on_the_results": {"notes": ["No lower state came from starting with parallel or opposed spins."]}, "run_times": {"relaxation_and_ground_state": ["The learned potential PET-MAD, first guess at the structure, which DFT may not use (4 atoms): 13 s on 4 vCPUs (AMD EPYC).", "r²SCAN single point, 8 runs: from 5 s (4 atoms, 600 k-points, light settings) to 24 s (8 atoms, 300 k-points, spin-polarised, light settings) on 4 vCPUs (AMD EPYC), summing to 85 s.", "r²SCAN relaxation (4 atoms, 600 k-points, 6 steps): 12 s on 4 vCPUs (AMD EPYC).", "r²SCAN relaxation (4 atoms, 3,456 k-points, 5 steps): 10 s on 16 vCPUs (AMD EPYC).", "r²SCAN single point with band energies (4 atoms, 800 k-points, bands at 301 k-points): 11 s on 4 vCPUs (AMD EPYC).", "r²SCAN single point with density of states (4 atoms, 15×15×15 k-mesh): 17 s on 4 vCPUs (AMD EPYC).", "r²SCAN+SOC single point with density of states (4 atoms, 15×15×15 k-mesh): 19 s on 16 vCPUs (AMD EPYC).", "Together these used 17 vCPU-minutes."]}}